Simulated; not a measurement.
{"property": "binding of a point defect to a dislocation", "host": "GaP", "host_structure": "zinc-blende", "dislocation": "90° Shockley partial", "burgers_vector": "1/6⟨112⟩, 2.23 Å long", "line": "⟨110⟩", "glide_plane": "{111}", "core": "Ga core", "form": "glide set, with the double-period reconstruction", "defect": "Te in place of P", "series": ["Substitutes for P, and its vacancy, at the 90° Shockley partial (Ga core; double period) in GaP, by defect", "Te in place of P at the dislocations of GaP, by dislocation"], "definition": "The defect's energy in the perfect crystal less that at its best place found at the core, each over the same cell without it, so that a positive value means attraction. The defect is defined by the atoms added and removed, and may take any shape. The main value has the Fermi level at the middle of each method's own gap, and on each side the charge that HSE06 makes stable there, among those found. The cores' own bands keep their filling.", "cell": "A periodic cell of 576 atoms, 15.4 Å long along the line, has two straight dislocations of opposite sign, joined by a ribbon of intrinsic stacking fault. Each lies 19 Å from the nearest other, and the cell was strained to cancel its mean stress, except along the line. The two cores are chemically unlike, and can carry opposite charges, which shifts each one's electrostatic potential. One dislocation takes the defect.", "method": "Plane-wave PAW DFT in our DFT code, at 0 K, with no vibrations or spin–orbit coupling. Every run has a cutoff of 330 eV (the middle of its fade, and below the program's default for many elements) and Gaussian smearing of 0.01 eV. r²SCAN relaxed the structures, at its own lattice. The values in HSE06 and a dielectric-dependent r²SCAN hybrid (10.7% exact exchange, which is 1/ε∞ in r²SCAN) are single points on those. Each supercell's energy follows our DFT code's search for lower electronic states, magnetic ones included. The reference is a perfect supercell of 576 atoms with the same length along the line. Forces are under 0.02 eV/Å, at the k-point (¼, ¼, ¼). Charged cells have Kumagai and Oba's correction, with r²SCAN's static permittivity (a mean of 11.4), and the two cells are aligned by the potential at the atoms farthest from the cores. A charge counts only where our own test finds its carriers bound to the defect, and not spread through the cell or along a core. A carrier that only a hybrid's own relaxation would trap is missed.", "search": "At the core the learned potential PET-MAD made 64 relaxations, from unlike sites and from random leaps. At each charge of the main search another learned potential relaxed 44 starts. DFT relaxed 17 structures: the lowest of those and some sites picked for their strain or bonding, and at other charges its own lowest and some with a bond opened. The perfect crystal was searched likewise, with 5 in DFT.", "known_errors": "This kind of calculation missed its small check against measurements. In Si, r²SCAN binds neutral O 44% and neutral B 90% more strongly than measured, and neutral Au 53% more weakly, though measurements average over sites. A weaker check of sites, mostly against images of nitride alloys, passed with 9 of 10: in eight cases in GaN, AlN and diamond (four from one experiment) r²SCAN puts the solute on the observed side of the core, as its size alone would, and in GaN it picks the dislocation that gathers more Al, but not the one that gathers more Mg. Binding energies in other hosts, and the charge levels, are unchecked. In 15 repeats, a cell with 1.8 times the atoms changed r²SCAN's binding by 0.025 eV (3%) on average, and by up to 0.08 eV (20%) for a charged dopant in GaAs. In 5, a longer line changed it by 0.016 eV (1%) on average. In 29 random cases, two searches from different seeds, one twice as wide and neither with exchanges of atoms, gave main values within 0.05 eV in 25. For a vacancy and an interstitial in SiC they differed by 0.6 and 0.7 eV (19 and 66%). In 6 cases the energy at some charge differed by over 0.1 eV, so the other charges and the levels are less sure. On 67 bindings in 14 semiconductors, r²SCAN in VASP differed by 0.024 eV (2%) on average, and at most by 0.18 eV (43%), for Cu in InP. That leaves out five in which VASP ended in another spin state, and those in which it gave no value. In 58 tests of r²SCAN, PBEsol and RPBE on small cells, these settings gave forces within 0.5% of those at 600 eV with the default cores.", "doubts": ["A charged defect's binding here includes the electrostatic potential of a charged line, which depends on the distance to the other core, and in a real crystal on its screening."], "charge": {"at_the_core": 1, "in_the_perfect_crystal": 1}, "binding_energy_eV": {"r²SCAN": 0.76, "HSE06": 0.74, "dielectric-dependent r²SCAN hybrid": 0.78}, "agreement": "All find attraction. They span 0.04 eV, or 5% of their mean size.", "by_charge": {"+2": {"r²SCAN at the core": "4 Ga at 2.68–2.83 Å, 1.0 μB, but not stable while the clean core is neutral, so the core itself may hold these carriers", "r²SCAN in the perfect crystal": "not calculated"}, "+1": {"r²SCAN at the core": "4 Ga at 2.68–2.84 Å, 0.0 μB", "r²SCAN in the perfect crystal": "4 Ga at 2.64–2.65 Å, 0.0 μB", "binding_eV": {"r²SCAN": 0.76, "HSE06": 0.74}}, "0": {"r²SCAN at the core": "changes the other dislocation's bonds, probably by passing carriers to it", "r²SCAN in the perfect crystal": "leaves electrons in a band"}, "−1": {"r²SCAN at the core": "changes the other dislocation's bonds, probably by passing carriers to it", "r²SCAN in the perfect crystal": "3 Ga at 2.61 Å, 0.0 μB, and metastable, as freeing carriers to a band gains 0.31 eV"}}, "charge_levels": {"about": "Transitions between the charges that count, in eV above the perfect crystal's valence edge, so with no shallow, hydrogen-like ones. HSE06 has only the charges that r²SCAN makes stable, or nearly so, in or near its gap, at the core or in the crystal. The core's are given only within the window in which the clean core stays neutral, as judged by the clean array's bands and by opening a bond to trap two carriers.", "r²SCAN": {"crystal's_gap": 1.85, "in_the_perfect_crystal": "none found", "window": [0.45, 1.27], "at_the_core": "none found", "binding_eV_with_the_Fermi_level_at_the_window's_ends": [0.76, 0.76]}, "HSE06": {"crystal's_gap": 2.23, "in_the_perfect_crystal": "none found", "window": [0.75, 1.72], "at_the_core": "none found", "binding_eV_with_the_Fermi_level_at_the_window's_ends": [0.74, 0.74]}}, "by_place": {"about": "r²SCAN's binding at each unlike place that it relaxed, with the charge +1 there and in the perfect crystal.", "columns": ["x from the core's middle (Å)", "y", "the clean site's volume (% over the crystal's)", "nearest atoms", "binding (eV)"], "rows": [[-2.3, -3.2, 8.3, "4 Ga at 2.68–2.84 Å", 0.76], [-0.8, -0.2, 1.7, "4 Ga at 2.62–2.71 Å", 0.63], [0.6, -0.2, 1.4, "4 Ga at 2.61–2.74 Å", 0.63], [1.1, -3.3, 5.0, "4 Ga at 2.64–2.77 Å", 0.61], [1.1, -3.2, 5.8, "4 Ga at 2.66–2.74 Å", 0.54], [3.2, 3.0, -3.5, "4 Ga at 2.58–2.64 Å", 0.22], [-10.2, -9.7, 0.2, "4 Ga at 2.64–2.65 Å", 0.0, "between the dislocations"]]}, "structures_in_r²SCAN": {"about": "Of the main states. Atoms are given in Å from the guest, with z along the line, and at the core y normal to {111}. The crystal's nearest neighbours are 2.36 Å apart. A Löwdin charge depends on its basis, and suits only a comparison of the two places.", "clean_core": {"period_ang": 7.71, "in_7.71_ang_of_line": {"rings_of_3_4_5_or_7_atoms": {"5": 4, "7": 8}, "atoms_without_their_four_usual_neighbours": {"Ga bonded to 1 Ga and 3 P": 4}}, "shortest_and_longest_bonds_ang": {"Ga–P": [2.31, 2.51], "Ga–Ga": [2.46, 2.46]}, "least_and_greatest_bond_angle_deg": [93, 137]}, "at_the_core": {"ang_from_the_core's_middle": 3.9, "side": "away from the extra half-plane (stretched)", "clean_site's_Voronoi_volume_percent_over_the_crystal's": 8.3, "clean_site's_neighbours": {"Ga": 4}, "electron's_potential_energy_at_the_clean_site_over_the_far_atoms'_eV": -0.01, "nearest_atoms": "4 Ga at 2.68–2.84 Å", "ang_off_its_site": 0.05, "host_atoms_that_moved_over_0.3_bonds": 0, "Lowdin_charge_e": 0.25, "moment_added_to_the_cell_muB": 0.0, "charge_correction_eV": 0.06, "atoms": ["Te 0.00 0.00 0.00", "Ga -1.49 0.71 -2.11", "Ga -0.06 -2.70 -0.01", "Ga -1.54 0.69 2.12", "Ga 2.73 0.76 -0.12", "P -0.22 -0.20 3.88", "P -1.70 3.03 -1.81", "P -0.22 -0.20 -3.91", "P 3.43 -0.11 1.93", "Ga -0.66 3.88 0.21", "P 1.07 -3.35 1.94", "P 1.07 -3.35 -1.98", "P 3.44 -0.11 -2.15", "P -1.94 2.99 2.00", "P -2.34 -3.37 -0.01", "P -3.64 -0.22 -1.96", "P -3.67 -0.25 1.92"]}, "in_the_perfect_crystal": {"nearest_atoms": "4 Ga at 2.64–2.65 Å", "ang_off_its_site": 0.0, "host_atoms_that_moved_over_0.3_bonds": 0, "Lowdin_charge_e": 0.32, "moment_added_to_the_cell_muB": 0.0, "charge_correction_eV": 0.07, "atoms": ["Te 0.00 0.00 0.00", "Ga -1.25 0.88 2.15", "Ga -1.25 0.88 -2.15", "Ga 2.49 0.88 0.00", "Ga 0.00 -2.65 0.00", "P 0.01 -0.01 3.90", "P 0.01 -0.01 -3.90", "P 3.39 -0.01 1.96", "P 3.39 0.00 -1.96", "P 1.13 -3.19 1.96", "P 1.13 -3.19 -1.96", "P 2.25 3.20 0.00", "P -2.27 -3.19 0.00", "P -3.39 0.00 -1.95", "P -3.40 0.00 1.95", "P -1.13 3.20 1.95", "P -1.13 3.20 -1.95"]}}, "run_times": ["r²SCAN relaxation of the host alone in the dipole's cell, with a search for lower electronic states, in our DFT code (576 atoms): 44 s on one H200.", "a search of a defect's sites and shapes, with the learned potential PET-MAD, 2 runs (576 atoms): 137 to 302 s each on 16 vCPUs (AMD EPYC 9755, Intel Xeon).", "r²SCAN relaxation of the defect in the dipole's cell, with a search for lower electronic states, in our DFT code, 17 runs (576 atoms): 49 to 184 s each on one H100.", "relaxations with a learned potential, and not DFT, 8 runs (576 atoms): 4 to 7 s each on one shared H100.", "HSE06 single point of the defect in the dipole's cell, with a search for lower electronic states, in our DFT code, 2 runs (576 atoms): 104 to 107 s each on one H100.", "HSE06 single point of the host alone in the dipole's cell, with a search for lower electronic states, in our DFT code (576 atoms): 79 s on one H200.", "r²SCAN relaxation of carriers that the clean core traps, in the dipole's cell, with a search for lower electronic states, in our DFT code, 2 runs (576 atoms): 54 to 75 s each on one H200.", "HSE06 single point of carriers that the clean core traps, in the dipole's cell, with a search for lower electronic states, in our DFT code (576 atoms): 81 s on one H200.", "dielectric-dependent r²SCAN hybrid single point of the defect in the dipole's cell, with a search for lower electronic states, in our DFT code (576 atoms): 128 s on one H100.", "dielectric-dependent r²SCAN hybrid single point of the host alone in the dipole's cell, with a search for lower electronic states, in our DFT code (576 atoms): 105 s on one H200.", "r²SCAN relaxation of the host alone in the perfect supercell, with a search for lower electronic states, in our DFT code (576 atoms): 35 s on one H200.", "r²SCAN relaxation of the defect in the perfect supercell, with a search for lower electronic states, in our DFT code, 5 runs (576 atoms): 46 to 121 s each on one H100.", "HSE06 single point of the defect in the perfect supercell, with a search for lower electronic states, in our DFT code, 2 runs (576 atoms): 105 to 114 s each on one H100.", "HSE06 single point of the host alone in the perfect supercell, with a search for lower electronic states, in our DFT code (576 atoms): 79 s on one H200.", "dielectric-dependent r²SCAN hybrid single point of the defect in the perfect supercell, with a search for lower electronic states, in our DFT code (576 atoms): 134 s on one H100.", "dielectric-dependent r²SCAN hybrid single point of the host alone in the perfect supercell, with a search for lower electronic states, in our DFT code (576 atoms): 112 s on one H200."]}